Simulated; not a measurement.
{"material": "amorphous Ge₄₃Te₃₈Se₁₉", "nominal_atomic_percent": {"Ge": 43.0, "Se": 19.0, "Te": 38.0}, "how_its_cells_were_made": "A learned potential (a NEP) cooled 6 melts of about 100 atoms (starting temperature 1200 K) at 0.7 to 2.1 K/ps, under 0.3 GPa, and another, PET-MAD, annealed them. VASP, in r²SCAN+rVV10 without spin, then relaxed each glass's atoms and volume at 0 K. The melts were cooled under a load, which was chosen to bring six trial glasses near their measured densities. So fast a quench leaves more disorder than a real glass has, and the composition may really crystallise or unmix.", "remarks": ["Some of these results are doubtful; see the notes after them."], "cell": "Number 4 of 5. One cell's values scatter about the glass's.", "atoms_in_the_cell": {"Ge": 43, "Se": 19, "Te": 38}, "structure": {"method": "A learned potential's quench, last relaxed in r²SCAN+rVV10 by our DFT code.", "cubic_cell_side_angstrom": 14.479, "positions_angstrom": {"Ge": [[11.5, 3.24, 0.2], [11.66, 1.73, 2.7], [2.19, 13.72, 10.47], [9.4, 0.52, 11.91], [5.37, 12.81, 1.02], [11.13, 12.57, 1.8], [2.43, 3.07, 0.65], [11.0, 14.4, 8.83], [12.67, 8.88, 6.2], [1.16, 7.0, 3.88], [14.46, 1.13, 12.42], [4.79, 13.06, 8.08], [14.03, 0.86, 1.24], [5.53, 6.65, 4.97], [14.38, 3.37, 11.32], [12.76, 11.28, 8.93], [6.36, 10.1, 6.87], [13.01, 6.61, 7.12], [1.79, 10.12, 1.5], [0.98, 8.4, 9.3], [11.67, 11.75, 11.93], [10.25, 9.3, 14.24], [2.5, 3.25, 4.72], [6.42, 12.94, 5.03], [5.3, 1.58, 2.5], [9.14, 6.63, 6.65], [11.62, 5.64, 3.61], [6.0, 6.62, 8.68], [7.98, 4.75, 13.29], [5.66, 9.52, 0.51], [5.26, 9.92, 3.09], [2.55, 6.24, 9.94], [12.9, 9.73, 3.89], [2.35, 2.55, 8.61], [13.6, 12.85, 1.74], [6.87, 4.72, 10.18], [7.99, 6.18, 0.92], [14.47, 5.87, 13.91], [11.79, 13.48, 5.47], [2.81, 10.42, 11.75], [3.7, 9.54, 9.54], [11.66, 2.62, 6.24], [4.38, 4.8, 3.79]], "Se": [[10.12, 7.43, 4.65], [3.39, 12.69, 12.22], [9.97, 14.41, 2.79], [14.35, 13.77, 10.95], [13.47, 7.02, 9.4], [1.59, 0.69, 14.16], [7.92, 12.15, 6.63], [3.16, 1.42, 10.55], [6.09, 11.5, 13.68], [3.71, 4.5, 8.63], [5.74, 10.85, 9.22], [6.89, 8.23, 3.89], [4.34, 12.07, 5.77], [13.04, 13.61, 7.78], [2.36, 12.54, 8.46], [2.84, 1.65, 2.81], [4.62, 7.52, 10.67], [5.82, 4.36, 12.31], [5.81, 0.56, 0.42]], "Te": [[14.28, 3.04, 8.72], [7.04, 2.46, 8.83], [0.33, 9.59, 11.56], [6.57, 1.03, 4.69], [7.58, 8.27, 13.66], [7.23, 11.94, 2.73], [1.97, 4.73, 12.26], [4.07, 7.71, 6.9], [9.78, 12.02, 14.08], [0.32, 10.08, 7.25], [11.04, 2.02, 10.35], [9.83, 12.37, 9.98], [6.9, 0.73, 10.91], [10.99, 9.18, 11.66], [9.77, 0.7, 6.67], [13.82, 7.94, 2.21], [6.21, 3.99, 2.06], [14.36, 11.91, 4.09], [10.91, 5.13, 7.82], [3.08, 12.52, 2.07], [14.32, 11.19, 14.37], [3.25, 8.9, 13.92], [10.07, 3.4, 4.15], [14.39, 3.81, 1.4], [10.87, 10.3, 7.33], [0.38, 5.23, 5.76], [10.51, 10.43, 3.17], [8.12, 8.34, 8.41], [9.16, 5.58, 11.1], [10.71, 5.99, 1.01], [12.29, 0.61, 13.71], [12.46, 4.78, 12.41], [2.98, 1.29, 6.46], [8.99, 2.42, 14.0], [13.43, 1.06, 4.66], [2.77, 5.94, 2.06], [7.16, 4.97, 6.25], [2.73, 9.02, 4.48]]}}, "density": {"method": "The volume that VASP's r²SCAN+rVV10 gave after the learned potential's quench.", "known_error": "It was about 4% under the measured density in 32 chalcogenide glasses and films.", "g_per_cm3": 5.18}, "thermal_conductivity": {"method": "Calculated by the harmonic theory of Allen and Feldman, in r²SCAN+rVV10 without spin, by our plane-wave PAW DFT code. That relaxed the cell's atoms again at its volume, to 0.003 eV/Å, and found its force constants by perturbation theory, at 300 eV and Γ. They were interpolated to 4×4×4 wavevectors. The long-ranged forces of the Born charges are left out in this cell, where the filled and empty levels at that k-point, which may be a defect's, lie within 0.5 eV, and the levels there are smeared by 0.05 eV. A mode's diffusivity sums its couplings to the others by the heat flux, and we gave that sum's delta function a Gaussian's standard deviation of 0.34 meV, which is four spacings of the lower half of the modes. The modes have Bose–Einstein statistics, and the structure is frozen at every temperature. Anharmonicity, the long free paths of sound waves, any electrons' heat and a film's interfaces are left out.", "known_error": "It usually reads low, and it failed its check on changes. For about 35 chalcogenide glasses and films at room temperature, it gave a median of about 0.75 of the measured value, and 0.6 to 1.15 for eight in ten. Most bulk selenides read about 0.7, as did Ge₂Sb₂Te₅, the best-measured film, while one laboratory's films and two Te-rich glasses mostly read high. It followed the changes among bulk Ge–Ga–Se glasses, but among like tellurides it did worse than assuming none. Other temperatures are unchecked, and many such glasses soften or crystallise below 600 K.", "at_300_k_w_per_m_k": 0.153, "along_x_y_and_z_at_300_k_w_per_m_k": [0.138, 0.163, 0.156], "by_temperature_w_per_m_k": {"100 K": 0.141, "150 K": 0.148, "200 K": 0.151, "250 K": 0.152, "300 K": 0.153, "400 K": 0.153, "500 K": 0.154, "600 K": 0.154}}, "notes_on_the_results": {"remarks": ["1 of the 6 melts showed Bragg peaks at first, and ended amorphous only when cooled again, faster.", "1 of the 6 melts ended with crystallites or stacked layers, and is left out."]}, "run_times": ["r²SCAN+rVV10 relaxation, perturbation theory and Allen–Feldman sums in our DFT code (100 atoms): 1,138 s on 16 vCPUs (AMD EPYC)."]}